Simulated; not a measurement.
{"formula": "Tl2SiF6", "space_group": "Fm-3m", "property": "dielectric response", "method": {"name": "r²SCAN perturbation theory, at 0 K", "program": "dft", "known_error": "In our tests against measurements, in r²SCAN, electronic permittivities of main-group and closed-shell compounds were typically 4% too high (65 crystals), and static ones under 20 were 4% off (85, mostly measured at room temperature)."}, "notes": ["The indices and the reflectance, at normal incidence, hold well below the gap and above the vibrations, and the polarisability is by Clausius and Mossotti's relation.", "Tensors have x along a and y in the plane of a and b, and a Born tensor is that of the atom at its site's listed position, with a row for each direction of the field.", "The listed frequencies are harmonic, at Γ and transverse, with each degenerate set given once. Stability away from Γ wasn't calculated.", "The values leave out spin–orbit coupling.", "The remaining notes are on the crystal's structure and ground state.", "Without spin–orbit coupling, the gap in r²SCAN of a halide of Tl or Pb is typically about 10% too narrow.", "With spin–orbit coupling a gap in r²SCAN is usually too narrow, so it needn't be nearer the real one than the gap without."], "values": {"static_permittivity": 12.2, "electronic_permittivity": 2.54, "ionic_permittivity": 9.67, "refractive_index": 1.59, "principal_refractive_indices": [1.594, 1.594, 1.594], "birefringence": 0.0, "reflectance_below_the_gap": 0.052, "electronic_polarisability_Å3_per_formula_unit": 12.2, "static_permittivity_tensor": [[12.2, 0, 0], [0, 12.2, 0], [0, 0, 12.2]], "electronic_permittivity_tensor": [[2.54, 0, 0], [0, 2.54, 0], [0, 0, 2.54]], "born_charges_e": [{"site": "Tl", "mean": 1.72}, {"site": "Si", "mean": 3.31}, {"site": "F", "mean": -1.13, "tensor": [[-1.15, 0, 0], [0, -1.11, 0], [0, 0, -1.11]]}], "infrared_active_frequencies_cm-1": [67, 459, 713], "permittivity_that_each_adds": [9.09, 0.24, 0.35], "other_optical_frequencies_cm-1": [46, 70, 259, 380, 467, 638], "highest_polar_longitudinal_frequency_cm-1": 764}, "measured": ["The measured refractive index is 1.546, on a powder (Swanson et al., NBS Circular 539, 1956).", "An index that is measured with visible or near-infrared light lies above its long-wavelength limit, and the more so the nearer the light is to the gap.", "Measured: highest zone-centre phonon 690 cm⁻¹ (powder, ATR infrared spectroscopy)."], "structure": {"cell": {"a": 8.442}, "sites": [["Tl", "8c", 0.25, 0.25, 0.25], ["Si", "4a", 0, 0, 0], ["F", "24e", 0.2013, 0, 0]], "relaxed_in": "r²SCAN", "starting_structure": "a calculated one from the Materials Project"}, "ground_state": {"method": "r²SCAN", "program": "dft", "energy_above_hull_meV_per_atom": 0, "magnetic_order": "none"}, "notes_on_the_results": {"notes": ["Of the 9.67 that the ions add to the mean permittivity, 9.09 comes from the vibration at 67 cm⁻¹ (kinetic energy 61% F, 26% Tl and 13% Si). The polar vibrations' mean frequency, weighted by what each adds and taken over inverse squares, is 69 cm⁻¹.", "The lowest optical vibration's kinetic energy is 100% Tl, and the highest one's 62% Si and 38% F.", "The structure's symmetry forbids piezoelectricity."]}, "run_times": {"this_property": ["r²SCAN DFPT Γ-point phonons, permittivity and Born charges with their ground state (9 atoms, 4×4×4 k-mesh, further k-points of its own for the field's response): 51 s on 4 vCPUs (Intel Xeon)."]}}